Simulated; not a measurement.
{"formula": "MgGeTeO6", "space_group": "P-31c", "property": "point defect", "of": {"defect": "Ge on Te's site"}, "method": {"name": "HSE06 supercell at one k-point, with the atoms held where r²SCAN left them after a search in PBEsol, and corrected for its size", "program": "VASP 6.6.1, with our DFT code for the band gap and the permittivities, and pydefect 0.10.1 for the correction", "known_error": "This sort of defect wasn't checked systematically, but donors' levels deeper than 0.1 eV were 0.3 eV from measured ones on average, and anion vacancies' 0.5 eV; it binds localised holes less deeply than our study in r²SCAN, by up to 2 eV in the widest gaps."}, "notes": ["Charges from +2 to −2 were calculated, in a supercell of 72 atoms whose images lie 9.9 Å apart. There, at one mean-value k-point, away from Γ, VASP relaxed 18 defect structures with PBEsol, and then, with r²SCAN, the best at each charge that the defect held. A relaxation stops, often at its first step in the second functional, once it is predicted to gain under 4 meV more in the first or 8 meV in the second, and that gain is counted. One that runs out of steps may have up to 50 meV left. The size correction (after Kumagai and Oba) uses a static permittivity of 7.8 to 10.6 by axis.", "Each charge's spin was chosen at a k-point that splits degenerate levels, and in PBEsol unless another came close there, so a higher one may be the true one. Only the nearest neighbours are listed, so longer bonds may be left out.", "The remaining notes are on the crystal's structure and ground state.", "The gap in r²SCAN is typically 20 to 30% too narrow, by our tests."], "caution": "Some of these results are doubtful; see the notes after them.", "structure": {"cell": {"a": 4.969, "c": 9.096}, "sites": [["Mg", "2b", 0, 0, 0], ["Ge", "2c", "1/3", "2/3", 0.25], ["Te", "2d", "2/3", "1/3", 0.25], ["O", "12i", 0.0045, 0.359, 0.1354]], "relaxed_in": "r²SCAN", "starting_structure": "a calculated one from the Alexandria database"}, "values": {"host_band_gap_eV": 4.73, "stable_charges": null, "transition_levels": [{"charges": "+1/-1", "above_valence_band_eV": null, "below_conduction_band_eV": null}, {"charges": "-1/-2", "above_valence_band_eV": 2.2, "below_conduction_band_eV": 2.52}]}, "ground_state": {"method": "r²SCAN", "program": "our DFT code", "energy_above_hull_meV_per_atom": 0, "magnetic_order": "none"}, "notes_on_the_results": {"notes": ["VASP then ran HSE06 on five of the defect's structures and on the perfect cell, with the atoms held. Those are the states that were stable in r²SCAN or might become so, and the hybrid hasn't tested any other charge. The valence-band top is the perfect cell's highest level, moved by r²SCAN's step from its k-point to the true top, and the gap of 4.7 eV is HSE06's by our DFT code. These values leave out spin–orbit coupling, which hardly changes the ground state's gap.", "The study in r²SCAN has these doubts. At a charge of +1, but for the move of the valence-band top to HSE06's, holes are bound hardly more deeply than in the perfect crystal, if at all, and may lie on the host. So that charge isn't counted. At a charge of 0 the second hole comes out 1.46 eV less deep than the first, but from plain r²SCAN, which tends to spread such carriers. So that charge may well lie lower, and its energy and levels aren't settled. By this method a hole also traps itself in the perfect crystal, by 0.76 eV, so no more than the rest of its depth binds it to the defect. Whether a charge more positive than 0 is stable isn't known, since that turns on an energy that this method can't give. The hybrid ran only on its structures, so a level beside a charge of +1 and 0 isn't settled here either.", "As the Fermi level rises through the gap, the defect's charge seems to go from +1 to −1, then −2. (+1/−1) isn't settled, and came out 1.06 eV above the valence-band top and 3.67 eV below the conduction-band bottom. It takes more than one electron at once, but there the charge 0 lies 0.02 eV higher, so near that a negative U isn't shown. (−1/−2) lies 2.20 eV above the valence-band top and 2.52 eV below the conduction-band bottom.", "Counting from the valence-band top, the study from r²SCAN's energies, in the same gap, has (+1/0) at 1.22 eV; (0/−1) unsettled at 1.29 eV; (−1/−2) at 2.75 eV. That study's energy at a charge of −1 isn't plain r²SCAN's, whose self-interaction tends to spread a carrier. The trapped hole's energy is taken from its orbital, as calculated in the same structure without that carrier. Not all of that study's levels are settled.", "At a charge of −2, it has 6 O at 1.90 Å, where Te had 6 O at 1.93 Å. At a charge of −1, with one unpaired electron and 66% of the atoms' spin on one O, it has 6 O at 1.86 to 2.00 Å, where Te had 6 O at 1.93 Å. At a charge of +1, with three unpaired electrons and 86% of the atoms' spin on six O, it has 6 O at 1.89 Å, where Te had 6 O at 1.93 Å.", "At a charge of 0, HSE06 leaves a force of 1.9 eV/Å, net of any in the perfect cell, on an atom of a localised state that misses being stable by 0.02 eV, so that state might gain up to some tenths of an eV by relaxing. With self-interaction taken out, the study in r²SCAN traps a hole 2.75 eV from the valence-band top, at a charge of −1. Methods can differ by half an eV or more on such a carrier, even on one structure.", "HSE06 often makes so wide a gap too narrow, by a few tenths of an eV or, in the widest, by over 2 eV, so levels may lie further from one edge or both than is given, and one just inside the true gap may be missed."]}, "run_times": {"this_property": ["Our DFT code, r²SCAN single point (18 atoms, 75 k-points): 8 s on 4 vCPUs (Intel Xeon Platinum 8488C).", "Our DFT code, HSE06 single point with band energies (18 atoms, 32 k-points, bands at 3 k-points): 45 s on 16 vCPUs (Intel Xeon Platinum 8488C).", "Our DFT code, r²SCAN single point with band energies (18 atoms, 144 k-points, bands at 4 k-points): 15 s on 4 vCPUs (Intel Xeon 6975P-C).", "Our DFT code, r²SCAN DFPT Γ-point phonons, permittivity and Born charges with their ground state (18 atoms, 75 k-points, further k-points of its own for the field's response): 29 s on 16 vCPUs (AMD EPYC).", "pydefect, finite-size charge corrections, 29 runs: 1 to 4 s each on 4 vCPUs, summing to 64 s.", "Its runs, timed or not, include those on the perfect crystal, and the semilocal search for the defect's structures."]}}